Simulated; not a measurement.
{"formula": "Ba2Pd2Au", "space_group": "C2/m", "property": "Mössbauer parameters", "of": {"nucleus": "197Au"}, "method": {"name": "r²SCAN", "program": "dft", "known_error": "Those of linear gold(I) were 11 to 38% too small, and those of square-planar gold(III) up to 1.9 mm/s off, most of all where the measured one is near zero."}, "notes": ["Spin–orbit coupling is left out, which can move the gradients at and beside Au. In our tests it moved some heavy elements' by next to nothing, and Bi's in Bi₂Se₃ by over half.", "The line was fitted to shifts from −1.47 to +2.45 mm/s, so one outside that range may be further off."], "structure": {"cell": {"a": 11.67, "b": 4.646, "c": 11.89, "beta": 116.06}, "sites": [["Ba", "4i", 0.0915, 0, 0.3945], ["Ba", "4i", 0.3054, 0, 0.8617], ["Pd", "4i", 0.039, 0, 0.9112], ["Pd", "4i", 0.3822, 0, 0.3961], ["Au", "4i", 0.4207, 0, 0.1834]], "relaxed_in": "r²SCAN", "starting_structure": "a calculated one from the Alexandria database"}, "values": {"sites": {"Au": {"isomer_shift_mm_per_s": null, "quadrupole_splitting_mm_per_s": 3.23, "Vzz_1e21_V_per_m2": 30.4, "asymmetry": 0.09, "Vzz_axis": "at 89° to its shortest bond (to Pd)"}}}, "ground_state": {"method": "r²SCAN", "program": "dft", "energy_above_hull_meV_per_atom": 67, "magnetic_order": "none"}, "notes_on_the_results": {"notes": ["The parameters are for atoms at rest. Velocities are for the γ ray of 77.3 keV. The splitting has the sign of eQVzz, for the ground level's tabulated quadrupole moment Q of +547 mb (Stone, IAEA, INDC(NDS)-0833, 2021).", "At Au the isomer shift comes out as +6.16 mm/s.", "By Löwdin's projections in the DFT code, Au's d orbitals hold 9.71 electrons, and dxy + dx²−y² − (dxz + dyz)/2 − dz² is −0.01, with z along the axis of Vzz. These counts move charge from anions to cations, so they compare only between sites with like neighbours, and to about 0.03 electron. A positive imbalance makes Vzz more positive, but uneven p orbitals, which aren't counted, often outweigh it.", "The isomer shift is against a source in Pt, from the density at the nucleus by a straight line that is fitted to the measured shifts of 12 sites. It misses those by nearly a fifth of their range, so the shift isn't given as a value."]}, "run_times": {"this_property": ["r²SCAN single point with electric field gradients (10 atoms, 1,512 k-points): 75 s on 16 vCPUs (Intel Xeon).", "r²SCAN single point with electric field gradients on a coarser k-mesh as a check (10 atoms, 675 k-points): 3.3 min on 4 vCPUs (Intel Xeon).", "r²SCAN single point (10 atoms, 384 k-points): 13 s on 16 vCPUs (AMD EPYC).", "Together these used 37 vCPU-minutes."]}}